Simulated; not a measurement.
{"formula": "ZnRh2O4", "space_group": "Fd-3m", "property": "point defect", "of": {"defect": "interstitial H"}, "method": {"name": "r²SCAN supercell at one k-point, searched from several starting structures in PBEsol, corrected for its size, and set against HSE06's band edges", "program": "VASP 6.6.1, with our DFT code for the band edges and the permittivity, and pydefect 0.10.1 for the correction"}, "notes": ["Charges from +1 to −1 were calculated, in a supercell of 84 atoms whose images lie 10.4 Å apart. There, at one mean-value k-point, away from Γ, VASP relaxed eleven defect structures with PBEsol, and then, with r²SCAN, the best at each charge that the defect held. A relaxation stops, often at its first step in the second functional, once it is predicted to gain under 4 meV more in the first or 8 meV in the second, and that gain is counted. One that runs out of steps may have up to 50 meV left. The size correction (after Kumagai and Oba) uses a static permittivity of 11.0.", "H₂ and O₂ are taken as no richer than at 1000 K and 1 bar, and all else is at 0 K. Steam and hydrogen's other gaseous compounds are counted only as solids at 0 K, so in a crystal that hydrogen reduces easily the true formation energy is higher.", "The remaining notes are on the crystal's structure and ground state.", "The gap of an oxide of Zn, Cd, In or tetravalent Sn in r²SCAN is often half the real one."], "caution": "Some of these results are doubtful; see the notes after them.", "values": {"host_band_gap_eV": 2.9, "stable_charges": [1, 0, -1], "transition_levels": [{"charges": "+1/0", "above_valence_band_eV": 1.93, "below_conduction_band_eV": 0.97}, {"charges": "0/-1", "above_valence_band_eV": 2.14, "below_conduction_band_eV": 0.77}], "formation_energy_with_fermi_level_at_valence_band_top_eV": {"+1": 0.55, "0": 2.48, "-1": 4.62}, "formation_energy_with_fermi_level_in_mid_gap_eV": 2.0, "growth_for_these_energies": {"favours_the_defect": "most", "chemical_potentials_from_elements_at_0_K_eV": {"H": -0.92}, "in_equilibrium_with": ["elemental Rh", "solid ZnO from the Materials Project", "solid RhO(OH) from Alexandria"]}, "unpaired_electrons": {"+1": 0, "0": 1, "-1": 0}, "capture_of_a_carrier": {"charge_before": 0, "captures": "hole", "zero_phonon_line_eV": 1.93, "relaxation_energy_eV": 0.49, "mean_phonon_energy_meV": 48, "huang_rhys_factor": 10.3, "classical_barrier_to_nonradiative_capture_eV": 1.06, "emission_peak_if_radiative_eV": 1.44, "emission_width_at_300_K_eV": 0.42}}, "structure": {"origin_choice": 2, "cell": {"a": 8.521}, "sites": [["Zn", "8a", 0.125, 0.125, 0.125], ["Rh", "16d", 0.5, 0.5, 0.5], ["O", "32e", 0.2599, 0.2599, 0.2599]], "relaxed_in": "r²SCAN", "starting_structure": "a measured one from the Crystallography Open Database"}, "ground_state": {"method": "r²SCAN", "program": "our DFT code", "energy_above_hull_meV_per_atom": 0, "magnetic_order": "none"}, "notes_on_the_results": {"notes": ["Aligned by the mean electrostatic potential, HSE06's valence-band top lies 1.01 eV below r²SCAN's, and its conduction-band bottom 0.55 eV above r²SCAN's, whose gap is 1.34 eV with the supercell's settings. Unless it is said below, a deep level stays put while those edges move, so its depth changes by that edge's shift.", "At a charge of +1, it has 1 O at 0.98 Å. At a charge of 0, with one unpaired electron and 77% of the atoms' spin on one Rh, it has 1 O at 0.98 Å. At a charge of −1, it has 2 Zn at 1.70 Å.", "From H₂ gas at 1000 K and 1 bar, whatever else that would form, H⁺ costs 0.34 eV with the Fermi level at the valence-band top.", "At a charge of 0 the defect can capture a hole from the valence-band top, which frees 1.93 eV. The atoms then move, by 1.6 amu^½ Å in mass-weighted distance, and give 0.49 eV to phonons, so the emission peaks at 1.44 eV. Of that relaxation, 0.08 eV is the correction for the cell's size, mostly for the ions' polarisation beyond it. The motion and its forces are only those within the cell. By the forces that set off that motion, the phonons' mean energy is 48 meV, and so the Huang–Rhys factor is 10. That makes the band 0.36 eV wide at half its height in the cold, and 0.42 eV at 300 K. The two states' parabolas cross 1.1 eV up, which is the classical barrier to capture without light. Any error in HSE06's gap passes into these energies. Stiff modes rule the phonons' mean energy, so the Huang–Rhys factor is a lower bound. In our tests in GaN, this method's emission peaks were 0.15 to 0.9 eV too low.", "The charge 0 is stable by only 0.10 eV, which is within this method's error, so it may not be stable at all. Only its likeliest places were calculated, so a lower one may have been missed. Only the nearest neighbours are listed, so longer bonds may be left out. In such a compound of Rh, HSE06's gap may be too wide as well as too narrow, and the levels' depths err with it. The edges' error also passes into the formation energies of charged states, and of those with a shallow or localised carrier."], "on_the_method": {"known_error": "This sort of defect wasn't checked systematically, but donors' levels deeper than 0.1 eV were 0.4 eV from measured ones on average, and anion vacancies' 0.6 eV; formation energies were 0.5 eV off for Schottky and Frenkel pairs, nearly all in halides, and a like calculation of neutral oxygen vacancies was 0.8 eV off."}}, "run_times": {"this_property": ["Our DFT code, r²SCAN single point (14 atoms, 4×4×4 k-mesh): 4 s on 4 vCPUs (AMD EPYC 9R14).", "Our DFT code, HSE06 single point with band energies (14 atoms, 5×5×5 k-mesh, bands at 3 k-points): 57 s on 16 vCPUs (AMD EPYC).", "Our DFT code, r²SCAN single point with band energies (14 atoms, 5×5×5 k-mesh, bands at 4 k-points): 7 s on 4 vCPUs (AMD EPYC).", "Our DFT code, r²SCAN DFPT Γ-point phonons, permittivity and Born charges with their ground state (14 atoms, 5×5×5 k-mesh, further k-points of its own for the field's response): 37 s on 16 vCPUs (AMD EPYC).", "pydefect, finite-size charge corrections, 13 runs: 2 to 4 s each on 4 vCPUs (AMD EPYC), summing to 39 s.", "Its runs, timed or not, include those on the perfect crystal, and any on an element, but not those behind its hull of competing phases."]}}